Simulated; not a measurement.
{"formula": "EuIrAgH6", "space_group": "F-43m", "property": "magnetocrystalline anisotropy and orbital moments", "method": {"name": "r²SCAN with spin–orbit coupling, by second variation with a local stand-in for r²SCAN's exchange–correlation kernel in the spins' response", "program": "dft", "known_error": "On insulators of Gd and Eu in our tests, the results that passed our checks missed the measured anisotropy by up to 0.4 meV for each such atom."}, "notes": ["The finest k-mesh has 216 points, with 63 empty bands and a smearing of 0.05 eV.", "No self-consistent runs were made, and second variation alone can be far off for an f shell.", "By its cubic symmetry the crystal has no anisotropy of second order.", "The remaining notes are on the crystal's structure and ground state.", "r²SCAN can make the volume of a compound of divalent Eu 5% too small.", "r²SCAN puts europium's filled 4f states too high, so the real gap may be much wider than r²SCAN's.", "With spin–orbit coupling a gap in r²SCAN is usually too narrow, so it needn't be nearer the real one than the gap without.", "r²SCAN can choose the wrong magnetic order, or give one to a crystal that really has none."], "structure": {"cell": {"a": 7.217}, "sites": [["Eu", "4a", 0, 0, 0], ["Ir", "4c", 0.25, 0.25, 0.25], ["Ag", "4b", 0.5, 0.5, 0.5], ["H", "24g", 0.018, 0.25, 0.25]], "relaxed_in": "r²SCAN", "starting_structure": "a calculated one, made by putting other elements into a structure from the Materials Project or the Crystallography Open Database and relaxing it with the learned potential PET-OMat"}, "values": {"anisotropy_constant_MJ_per_m3": null}, "ground_state": {"method": "r²SCAN", "program": "dft", "energy_above_hull_meV_per_atom": 0, "magnetic_order": "ferromagnetic"}, "notes_on_the_results": {"notes": ["None of the figures below is given as a value, since in r²SCAN Eu's f shell has an orbital moment of 0.12 μB against its spin, so it isn't just half filled, and semilocal functionals misjudge f levels that lie so near the Fermi level.", "Spin–orbit coupling is added to the collinear state by second variation. In r²SCAN the spin moments within atomic spheres are Eu 6.70 μB. The net spin moment gives μ₀M = 0.87 T. Without spin–orbit coupling, and on a rough k-mesh, the gap is about 0.2 eV.", "Orbital moments within atomic spheres, in second variation, with the spins along a, and positive where parallel to the atom's spin: Eu −0.122 μB."]}, "run_times": {"this_property": ["r²SCAN single point with force-theorem magnetic anisotropy (9 atoms, 6×6×6 k-mesh, spin-polarised): 13 s on 4 vCPUs (AMD EPYC)."]}}